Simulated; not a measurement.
{"formula": "MgNb2O6", "space_group": "C2/m", "property": "Seebeck coefficient against doping and temperature", "of": {"carriers": "electrons"}, "method": {"name": "Boltzmann equation at a constant relaxation time, on HSE06's bands with spin–orbit coupling, as our own script fitted them to its levels and r²SCAN's", "program": "The DFT code and BoltzTraP2 26.3.1", "known_error": "In our only tests with gaps over 1 eV in r²SCAN, on three oxides and TiCoSb, whose gaps reach 2.2 eV, it fell short of all 14 measured coefficients, typically by a third."}, "notes": ["BoltzTraP2 interpolated the bands from 411 k-points that symmetry leaves distinct, and misses further points near the edges by about 1 meV.", "Each mass is that of one parabolic band with as many electrons and the same conductivity or Seebeck coefficient.", "The values without an axis are for grains of all orientations side by side. In so low a symmetry the axes are the conductivity's principal ones, which are found anew at each doping and temperature.", "While one sign of carrier conducts, the coefficient depends on how the relaxation time changes with energy, and not on its length. The second set of values has scattering in proportion to the density of states, which in doped crystals missed measurements by more, nearly always falling short, and sometimes had the wrong sign.", "Doping only moves the Fermi level in the static crystal's bands, which is crude at 10²¹ per cm³. Phonon drag and polarons are left out, and whether the crystal can be so doped or so heated isn't calculated.", "The remaining notes are on the crystal's structure and ground state.", "In a wide-gap oxide of Ti, V, Nb, Ta, Mo or W, the gap in r²SCAN is typically 0 to 15% below the measured edge of absorption, by our tests."], "caution": "Some of these results are doubtful; see the notes after them.", "structure": {"cell": {"a": 9.84, "b": 3.745, "c": 6.686, "beta": 115.1}, "sites": [["Mg", "2a", 0, 0, 0], ["Nb", "4i", 0.1821, 0, 0.6464], ["O", "4i", 0.0164, 0, 0.7088], ["O", "4i", 0.3037, 0, 0.4318], ["O", "4i", 0.348, 0, 0.9039]], "relaxed_in": "r²SCAN", "starting_structure": "a calculated one from the Alexandria database"}, "values": {"net_doping_per_cm3": [1e+18, 1e+19, 1e+20, 1e+21], "seebeck_coefficient_microvolt_per_K": {"300 K": [-738, -540, -344, -160], "600 K": [-815, -616, -418, -223], "900 K": [-846, -648, -449, -251]}, "seebeck_coefficient_with_scattering_by_density_of_states_microvolt_per_K": {"300 K": [-665, -467, -274, -110], "600 K": [-782, -584, -387, -203], "900 K": [-837, -639, -441, -249]}, "seebeck_coefficient_by_axis_microvolt_per_K": {"best conducting": {"300 K": [-747, -549, -353, -169], "600 K": [-826, -628, -430, -234], "900 K": [-855, -657, -459, -260]}, "second": {"300 K": [-717, -519, -322, -136], "600 K": [-778, -580, -381, -183], "900 K": [-808, -610, -412, -212]}, "third": {"300 K": [-722, -524, -328, -145], "600 K": [-789, -591, -392, -195], "900 K": [-820, -621, -423, -224]}}, "conductivity_over_relaxation_time_1e18_per_ohm_m_s": {"300 K": [0.016, 0.16, 1.6, 15], "600 K": [0.012, 0.12, 1.2, 12], "900 K": [0.01, 0.1, 1.0, 9.8]}, "conductivity_over_relaxation_time_by_axis_1e18_per_ohm_m_s": {"best conducting": {"300 K": [0.033, 0.33, 3.3, 31], "600 K": [0.028, 0.28, 2.8, 27], "900 K": [0.024, 0.24, 2.4, 23]}, "second": {"300 K": [0.011, 0.11, 1.1, 9.2], "600 K": [0.0068, 0.068, 0.67, 5.9], "900 K": [0.0047, 0.047, 0.46, 4.2]}, "third": {"300 K": [0.0039, 0.039, 0.38, 3.3], "600 K": [0.0025, 0.025, 0.25, 2.3], "900 K": [0.0019, 0.019, 0.18, 1.7]}}, "fermi_level_above_the_conduction_band_bottom_eV": {"300 K": [-0.15, -0.1, -0.04, 0.04], "600 K": [-0.37, -0.25, -0.13, -0.01], "900 K": [-0.61, -0.43, -0.25, -0.06]}, "conductivity_mass_in_electron_masses": {"300 K": [1.8, 1.8, 1.8, 1.9], "600 K": [2.3, 2.3, 2.3, 2.4], "900 K": [2.8, 2.8, 2.8, 2.9]}, "seebeck_mass_in_electron_masses": {"300 K": [6.7, 6.7, 6.7, 6.7], "600 K": [6.0, 6.0, 6.0, 5.8], "900 K": [5.1, 5.1, 5.1, 4.9]}, "highest_power_factor_over_relaxation_time_1e10_W_per_m_K2_s": {"300 K": 37, "600 K": 58, "900 K": 62}, "doping_at_that_power_factor_per_cm3": {"300 K": 1e+21, "600 K": 1e+21, "900 K": 1e+21}, "seebeck_coefficient_at_that_power_factor_microvolt_per_K": {"300 K": -160, "600 K": -223, "900 K": -251}, "gap_of_these_bands_eV": 5.49}, "ground_state": {"method": "r²SCAN", "program": "dft", "energy_above_hull_meV_per_atom": 73, "magnetic_order": "none"}, "notes_on_the_results": {"notes": ["The bands are r²SCAN's, corrected by a fit to HSE06's own levels at 61 k-points. Near the edges the fit misses a point that is left out of it by about 4 meV, on average.", "The bands have a gap of 5.49 eV, against a gap of 4.39 eV in r²SCAN with spin–orbit coupling.", "Within 0.3 eV of their bottom, the conduction bands have minima at a point near k = (0.58, 0.36, 0.32) (4 valleys), at a point near k = (0.76, 0, −0.19) (2 valleys, 0.02 eV higher) and at a point near k = (0.44, 0, −0.37) (2 valleys, 0.28 eV higher). Here k is in the reciprocal axes of the conventional cell. Valleys with a barrier of under 15 meV between them count as one.", "The highest power factor is sought among the dopings of 10¹⁷ to 10²¹ per cm³ that give the coefficient the carriers' own sign, and leave the Fermi level within 0.5 eV of the gap. At 300, 600 and 900 K it is still rising at one of those limits.", "The remaining notes are on the crystal's structure and ground state.", "The crystal lies 73 meV per atom above another structure of this formula, a measured one (COD 9012222) in space group Pbcn."]}, "run_times": {"this_property": ["r²SCAN+SOC single point with band energies, 7 runs (9 atoms, 100 k-points): from 6 s (bands at 12 k-points) to 17 s (bands at 149 k-points) on 16 vCPUs (AMD EPYC), summing to 72 s.", "Gaussian-process model of a hybrid's correction to the bands, 3 runs: 3 to 4 s each on 4 vCPUs (AMD EPYC), summing to 10 s.", "HSE06+SOC single point with band energies, 2 runs (9 atoms, 50 k-points, light settings): 31 s (bands at 19 k-points) and 33 s (bands at 24 k-points) on 16 vCPUs (AMD EPYC).", "BoltzTraP2, band interpolation and Boltzmann transport (9 atoms, 13 bands, 411 irreducible k-points): 15 s on 4 vCPUs (AMD EPYC).", "BoltzTraP2, band interpolation and search for valleys (9 atoms, 13 bands, 411 irreducible k-points): 8 s on 4 vCPUs (AMD EPYC).", "Together these used 38 vCPU-minutes."]}}